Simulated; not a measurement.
{"formula": "PbPd2Pa2S6", "space_group": "P-1", "property": "orbital make-up of the electronic states", "method": {"name": "r²SCAN, with Löwdin's projections of the states", "program": "our DFT code", "known_error": "In our tests on 61 crystals, our DFT code and VASP agreed within 0.05 eV on a centre and 1 point on a share nine times in ten, but another choice of orbitals often changes a share by 10 to 60% of itself, and typically moves a centre by 0.1 eV, or by 0.3 for an early metal's d and 0.7 for a metal's p."}, "notes": ["Our DFT code projects the states on free atoms' orbitals, made orthogonal by Löwdin's method, and our own script averages over energy, so counts and shares are approximate.", "A shell's centre is the mean energy of the middle 80% of its filled states, over all its element's atoms, and its marks are the means around their 10% and 90% points. Its count includes its share of the bonds, so a formally empty shell has one too.", "Energies are from the valence-band top, and states are counted down to −12 eV, or −17 for Pb 6s, Pb 6p, Pa 6d and S 3p. A shell may have gaps between its marks, so its centre is a mean and needn't be a level. Weight in a distant band can pull a mark far out, and the centre too.", "In reality the 5f states of Pa are much changed by spin–orbit coupling and by correlation, which are left out, so their figures are only a rough guide.", "The shares of the highest filled and the lowest empty state are means over any states that are degenerate with them. Those within 0.3 eV can differ, since a flatter band nearby can outweigh that state.", "The rest of the states lies in shells that aren't named, such as most elements' outer s, or in no orbital, as between the atoms. Most metals' empty p shells aren't projected on, so their neighbours' counts and shares take in part of that weight.", "The d shell of Pa is wide enough to take in part of the neighbours' states, so its weight in the filled states can be too high.", "These states are calculated without spin–orbit coupling, which would split Pb 6p.", "The remaining notes are on the crystal's structure and ground state.", "Few compounds of Pa have been made, so a missing competing phase is likelier than usual.", "With spin–orbit coupling a gap in r²SCAN is usually too narrow, so it needn't be nearer the real one than the gap without."], "caution": "The crystal's structure or ground state is in some doubt; see the notes after the results.", "values": {"filled_shells": {"Pb 6s": {"electrons_per_atom": 1.9, "centre_eV": -7.17, "lower_mark_eV": -9.3, "upper_mark_eV": -1.8}, "Pb 6p": {"electrons_per_atom": 1.5, "centre_eV": null, "lower_mark_eV": null, "upper_mark_eV": -0.9}, "Pd 4d": {"electrons_per_atom": 9.2, "centre_eV": -1.99, "lower_mark_eV": -4.3, "upper_mark_eV": -0.4}, "Pa 6d": {"electrons_per_atom": 2.7, "centre_eV": null, "lower_mark_eV": null, "upper_mark_eV": -1.2}, "Pa 5f": {"electrons_per_atom": 1.7, "centre_eV": -1.61, "lower_mark_eV": -3.8, "upper_mark_eV": -0.3}, "S 3p": {"electrons_per_atom": 4.4, "centre_eV": -3.27, "lower_mark_eV": -4.9, "upper_mark_eV": -1.0}}, "shares_within_0.3_eV_of_the_valence_band_top_percent": {"Pd 4d": 49, "S 3p": 27, "Pa 5f": 15, "Pa 6d": 3, "Pb 6p": 1, "Pb 6s": 1, "the rest": 4}, "shares_within_0.3_eV_of_the_conduction_band_bottom_percent": {"Pa 5f": 88, "Pa 6d": 3, "Pb 6p": 2, "S 3p": 2, "Pd 4d": 2, "the rest": 3}, "shares_of_the_highest_filled_state_percent": {"Pd 4d": 51, "S 3p": 25, "Pa 5f": 13, "Pa 6d": 4, "Pb 6s": 3, "the rest": 3}, "shares_of_the_lowest_empty_state_percent": {"Pa 5f": 84, "Pb 6p": 7, "Pd 4d": 2, "S 3p": 1, "Pa 6d": 1, "the rest": 4}}, "structure": {"cell": {"a": 6.986, "b": 7.012, "c": 7.353, "alpha": 62.64, "beta": 61.34, "gamma": 61.82}, "sites": [["Pb", "1a", 0, 0, 0], ["Pd", "2i", 0.4425, 0.7947, 0.6406], ["Pa", "2i", 0.3314, 0.3345, 0.0011], ["S", "2i", 0.0906, 0.7027, 0.7614], ["S", "2i", 0.2771, 0.5639, 0.2384], ["S", "2i", 0.4605, 0.0715, 0.7596]], "relaxed_in": "r²SCAN", "starting_structure": "a calculated one from the Alexandria database"}, "ground_state": {"method": "r²SCAN", "program": "our DFT code", "energy_above_hull_meV_per_atom": 33, "magnetic_order": "none"}, "notes_on_the_results": {"notes": ["Part of Pb 6p lies far down, among the s bands, which pull its lower mark down to −11.0 eV, and can pull its centre too, which comes out at −4.19 eV, so neither is given as a value.", "Part of Pa 6d lies far down, among the s bands, which pull its lower mark down to −13.0 eV, and can pull its centre too, which comes out at −4.86 eV, so neither is given as a value.", "The remaining notes are on the crystal's structure and ground state.", "Spin–orbit coupling narrows the gap in r²SCAN little, if at all. In our tests on such compounds of Pb, Bi or Po, that gap was typically 20 to 30% narrower than HSE06's, which may itself be too wide."]}, "run_times": {"this_property": ["Our DFT code, r²SCAN single point with density of states (11 atoms, 150 k-points, 990-point k-mesh for the density of states): 96 s on 16 vCPUs (Intel Xeon)."]}}